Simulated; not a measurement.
{"formula": "SrLa5Mg4", "space_group": "P4/mmm", "property": "Bader charges", "method": {"name": "r²SCAN, with Bader's analysis of the density", "program": "our DFT code", "known_error": "In our tests on over 100 crystals, our DFT code's and VASP's mean charges of an element differed by 0.01 e in the median, and by about 0.3 e at most, in perchlorates, where our DFT code's match a calculation with all the electrons."}, "notes": ["Sites are numbered by element in the order of the structure's list, and are given only where an element's atoms differ by 0.05 e or more.", "A Bader charge is not an oxidation state: in a salt it's usually smaller, and in an alloy it also counts how the atoms share the space.", "Our own script averages the atoms' charges, and gives any maximum of the density on a bond between two like atoms of a non-metal or metalloid to those atoms.", "The remaining notes are on the crystal's structure and ground state.", "r²SCAN can give a metal moments that are too large, or that the real one lacks, and can choose the wrong order."], "caution": "Some of these results are doubtful; see the notes after them.", "structure": {"cell": {"a": 3.997, "c": 21.663}, "sites": [["Sr", "1a", 0, 0, 0], ["La", "1d", 0.5, 0.5, 0.5], ["La", "2h", 0.5, 0.5, 0.1374], ["La", "2h", 0.5, 0.5, 0.3161], ["Mg", "2g", 0, 0, 0.2265], ["Mg", "2g", 0, 0, 0.4077]], "relaxed_in": "r²SCAN", "starting_structure": "a calculated one from the Alexandria database"}, "values": {"mean_charges_e": null}, "ground_state": {"method": "r²SCAN", "program": "our DFT code", "energy_above_hull_meV_per_atom": 34, "magnetic_order": "antiferromagnetic"}, "notes_on_the_results": {"notes": ["A run for this analysis departs from the ground state's: a moment differs by 0.23 μB. So one of the two isn't converged, or they are in different states. For that reason its figures, which follow, don't count as the crystal's values.", "Bader charges, in e, as each element's mean: Sr +0.85, La +0.39 and Mg −0.70.", "Where an element's atoms differ, their charges by site are: La1 +0.66, La2 −0.01, La3 +0.65, Mg1 −0.74 and Mg2 −0.66.", "The atoms' regions have mean volumes, in Å³, of: Sr 30.6, La 38.3 and Mg 31.0."]}, "run_times": {"this_property": ["Our DFT code, r²SCAN single point with Bader charges, 2 runs (20 atoms, 162 k-points, spin-polarised): 1.8 to 4.5 min each on 16 vCPUs (AMD EPYC)."]}}